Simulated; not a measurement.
{"formula": "Ni8As", "space_group": "I4/mmm", "property": "optical response and colour of a metal", "method": {"name": "r²SCAN", "program": "dft", "known_error": "In our tests on 21 metals, its reflectance near 633 nm missed the measured one by 4 percentage points in the median, but by 19 to 28 in copper, TiN and AuAl₂, and in an earlier test by 38 in VN."}, "notes": ["The spectrum is that of independent particles, without local fields or spin–orbit coupling. The free electrons' damping isn't calculated, but taken as 0.1 eV. The transitions between bands are smeared by 0.1 eV, and their lifetimes, which would smooth peaks and dips, are left out.", "A reflectance is a flat surface's at normal incidence, and the colour is that of its mirror reflection in daylight. They and ε are means over polarisations. The film is free-standing and has that mean ε, and the sunlight is AM1.5G. The sphere is far smaller than the wavelength, and a value for a range is a mean over photon energy.", "These are the figures of the magnetic order that is given, and can change much with that order. The plasma energy and colour can be far off if the moments are false.", "The lowest plasmon is taken as the first energy at which ε₁ rises through zero with an ε₂ under 2, or under 5 if that zero is sharp. The strongest peak of energy loss can lie far higher. Over 8 eV ε₁ often grazes zero, so the plasmon can be many eV wide, and another zero could have counted. Its energy hasn't been tested against measurement.", "The remaining notes are on the crystal's structure and ground state.", "r²SCAN can give a metal moments that are too large, or that the real one lacks, and can choose the wrong order."], "structure": {"cell": {"a": 7.414, "c": 3.539}, "sites": [["Ni", "8h", 0.3328, 0.3328, 0], ["Ni", "8i", 0.3353, 0, 0], ["As", "2a", 0, 0, 0]], "relaxed_in": "r²SCAN", "starting_structure": "a calculated one from the Alexandria database"}, "values": {"unscreened_plasma_energy_of_free_electrons_eV": 4.46, "polarisation_of_plasmon_and_onset": "none, as they are those of the mean ε", "lowest_plasmon_eV": 17.15, "interband_onset_eV": null, "reflectance_percent": {"450 nm": 62, "550 nm": 67, "633 nm": 67, "650 nm": 68}, "permittivity_at_633_nm": {"ε1": -12, "ε2": 22}, "interband_ε2": {"0.5 eV": 105, "0.75 eV": 65, "1 eV": 48, "1.25 eV": 41, "1.5 eV": 34, "2 eV": 21, "3 eV": 10, "5 eV": 6.8}, "plasmonic_quality_−ε1/ε2_at_633_nm": 0.56, "colour_CIELAB": {"L*": 85, "a*": -1, "b*": 4, "C*": 4}, "sunlight_absorbed_by_an_opaque_piece_percent": 30, "daylight_through_a_10_nm_film_percent": 21, "width_of_hyperbolic_range_eV": 0.0, "absorption_of_a_small_sphere_in_water_um2_per_um3": {"400 to 700 nm": 16, "700 to 1350 nm": 3.4}, "mean_interband_ε2_from_800_to_2500_nm": 54}, "ground_state": {"method": "r²SCAN", "program": "dft", "energy_above_hull_meV_per_atom": 46, "magnetic_order": "ferromagnetic"}, "notes_on_the_results": {"notes": ["The free electrons' plasma energy is 4.46 eV (4.4 across c and 4.5 along c). The mean ε₁ first rises through zero at 4.55 eV, but with an ε₂ of 5.6 that is too damped to count as a plasmon. The lowest zero that is sharp, or has little loss, is the plasmon at 17.15 eV.", "Up to 8 eV, the mean ε₂ of the transitions between bands has a local peak of 7.0 at 5.2 eV. It is already over 1 at 0.3 eV, the lowest energy that is looked at, so no onset is given. A clear window, in which it stays under 1 just above the plasmon, is looked for only where the plasmon lies under 5 eV.", "Between 0.5 and 5 eV, a small sphere of it in water absorbs with its most prominent peak at 4.12 eV, where its cross-section for each volume is 74 μm² per μm³ and ε is −2.0 + 5.3i. The sphere's plasmon needs ε₁ near −3.5 and a small ε₂.", "From 5.19 eV to 5.58 eV, ε₁ is negative for one polarisation and positive for another. But to count as hyperbolic it has to be larger in size than ε₂ in both, and no such range is 0.05 eV wide. Within that stretch it comes nearest at 5.44 eV, where ε is 0.32 + 6.9i across c and −0.59 + 6.9i along c."]}, "run_times": {"this_property": ["r²SCAN single point with independent-particle optics (9 atoms, 1,029 k-points, 156 bands, k·p interpolation between the k-points, spin-polarised): 4.6 min on 4 vCPUs (AMD EPYC)."]}}